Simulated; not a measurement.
{"formula": "Ca5PbCl12", "space_group": "C2/m", "property": "relaxed structure and formation energy", "method": {"name": "r²SCAN+rVV10", "program": "our DFT code", "known_error": "On layered crystals in our tests, it missed measured formation enthalpies by 0.08 eV per atom and volumes by 1.9% on average. Its competing phases and elements may have used any of our builds. Put on one zero, their energies agreed within 0.13 meV per atom in nine of ten, but about one magnetic run in fifty ended in another state."}, "notes": ["A learned potential took the relaxation's first steps, and DFT finished it. No distortion of lower symmetry was looked for, except any that an order of spins or orbitals brings, so the crystal may be unstable against one.", "The values with spin–orbit coupling rest on a further run, with no atom moved. All the others leave it out. In our tests on six compounds, our DFT code and VASP differed by 0.01 eV per atom on average in the coupling's effect on the formation energy.", "The hull is built from a list of measured and predicted phases of these elements, in the same method. Most of those were relaxed by a learned potential and then loosely by DFT, which in a few left the potential's cell as it was.", "Without spin–orbit coupling, which lowers free atoms of Tl, Pb, Bi and Po, the cohesive energy is too high.", "A label such as Ca1 counts that element's sites, in the structure's order.", "The formation energy is relative to fcc Ca, fcc Pb and Cl₂ molecules.", "Our list of phases has no other structure of this formula, so none was compared.", "Without spin–orbit coupling, the gap in r²SCAN+rVV10 of a halide of Tl or Pb is typically about 10% too narrow.", "With spin–orbit coupling a gap in r²SCAN+rVV10 is usually too narrow, so it needn't be nearer the real one than the gap without."], "caution": "Some of these results are doubtful; see the notes after them.", "values": {"formation_energy_eV_per_atom": -2.544, "energy_above_hull_meV_per_atom": 41, "cohesive_energy_eV_per_atom": 4.21, "band_gap_eV": 4.66, "density_g_per_cm3": 2.75, "volume_Å3_per_atom": 27.92, "magnetic_order": "none", "formation_energy_with_spin_orbit_eV_per_atom": -2.526, "band_gap_with_spin_orbit_eV": 4.04, "dimensions_of_bonding": 2, "is_polar": false, "nearest_neighbours_Å": {"Ca–Cl": 2.74, "Pb–Cl": 2.89}, "neighbours": {"Ca1, Ca2 and Ca3": "6 Cl at 2.74 to 2.76 Å [CaCl₆ octahedron, angles 82 to 98°]", "Pb": "6 Cl at 2.89 Å [PbCl₆ octahedron, angles 83 to 97°]", "Cl1 and Cl4": "2 Ca at 2.74 Å and 1 Pb at 2.89 Å", "Cl2 and Cl3": "3 Ca at 2.75 to 2.76 Å"}, "lowest_mixture_of_other_formulas": [{"formula": "CaCl2", "space_group": "Pbca", "share_of_atoms": 0.833, "formation_energy_eV_per_atom": -2.808, "structure_is_by_analogy": true}, {"formula": "PbCl2", "space_group": "Pnma", "share_of_atoms": 0.167, "formation_energy_eV_per_atom": -1.464, "structure_is_from": "the Materials Project"}], "energy_above_that_mixture_meV_per_atom": 41}, "structure": {"cell": {"a": 7.157, "b": 12.396, "c": 11.578, "beta": 101.89}, "sites": [["Ca", "2a", 0, 0, 0], ["Ca", "4g", 0, 0.3335, 0], ["Ca", "4h", 0, 0.1667, 0.5], ["Pb", "2d", 0, 0.5, 0.5], ["Cl", "4i", 0.1926, 0, 0.6268], ["Cl", "4i", 0.3745, 0, 0.1224], ["Cl", "8j", 0.1268, 0.1665, 0.8797], ["Cl", "8j", 0.2171, 0.3252, 0.6268]], "relaxed_in": "r²SCAN+rVV10", "before_relaxation": {"source": "a calculated one from the Alexandria database", "space_group": "C2/m", "cell": {"a": 7.224, "b": 12.547, "c": 13.053, "beta": 90.03}, "sites": [["Ca", "2a", 0, 0, 0], ["Ca", "4g", 0, 0.3333, 0], ["Ca", "4h", 0, 0.1666, 0.5], ["Pb", "2d", 0, 0.5, 0.5], ["Cl", "4i", 0.1499, 0, 0.6112], ["Cl", "4i", 0.3338, 0, 0.106], ["Cl", "8j", 0.1664, 0.1666, 0.8944], ["Cl", "8j", 0.1746, 0.3252, 0.6111]]}}, "notes_on_the_results": {"notes": ["Through their 6 Cl, Ca1 and Ca2 each share edges with 6 Ca. Through its 6 Cl, Ca3 shares edges with 3 Ca and 3 Pb. Through its 6 Cl, Pb shares edges with 6 Ca.", "The strongest bonds, judged by their lengths, form layers, and the shortest contact between those is Cl–Cl at 3.69 Å.", "The CaCl₂ in the mixture lies 10 meV per atom below a measured form, which is in space group Pnnm (COD 1011280).", "No moments survive from a start with parallel spins.", "Whether the band gap is direct is left open, since the calculated cell is nearly 3 copies of a smaller one, whose bands it folds together."]}, "run_times": {"relaxation_and_ground_state": ["The learned potential PET-MAD, first guess at the structure, which DFT may not use (18 atoms): 11 s on 4 vCPUs (AMD EPYC).", "Our DFT code, r²SCAN+rVV10 single point, 2 runs (18 atoms): 16 s (12 k-points) and 37 s (16 k-points, spin-polarised) on 4 vCPUs (Intel Xeon).", "Our DFT code, r²SCAN+rVV10 relaxation, 3 runs (18 atoms): from 8 s (24 k-points, 2 steps) to 14 s (16 k-points, 8 steps) on 16 vCPUs (Intel Xeon), summing to 34 s.", "Our DFT code, r²SCAN+rVV10 single point with band energies, 2 runs (18 atoms, 24 k-points): 22 s (bands at 17 k-points) and 26 s (bands at 77 k-points) on 16 vCPUs (Intel Xeon).", "Our DFT code, r²SCAN+rVV10+SOC single point with band energies, 2 runs (18 atoms, 12 k-points): 14 s (bands at 10 k-points) and 37 s (with a search for the band edges over many further k-points) on 16 vCPUs.", "Together these used 40 vCPU-minutes."]}}